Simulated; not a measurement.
{"step": "CH2CH* → CH2* + CH*", "face": "Co(0001)", "about": "Part of a network of reactions for the thermal atomic layer deposition of Co on itself. The slab was cut from the crystal at rev-vdW-DF2's lattice (a = 2.478, c = 4.003 Å), and is 6.0 Å thick, with its lowest 50% of atoms held. It's a magnet in rev-vdW-DF2, with up to 1.7 μB on an atom, and the learned potentials that proposed its structures take no spin. In rev-vdW-DF2's tests of this slab with Cl, CO and an adatom, a finer k-mesh than the energies' moved an energy of adsorption by up to 0.02 eV (1.2%), a wider cell (where the site was the same) by 0.01 eV (0.7%), and more held layers by 0.02 eV (0.9%), where the percentages are of those energies' mean size. r²SCAN+rVV10 makes the clean slab a stronger magnet than rev-vdW-DF2 does (1.80 μB an atom against 1.67), and can stand apart on it: counted from CH₄ and H₂, it puts a C atom 0.67 eV higher, against at most 0.13 on the pure metals without spin.", "method": "Plane-wave PAW DFT in our DFT code. rev-vdW-DF2 made the structures and vibrations, from starts that learned potentials proposed, and r²SCAN+rVV10, optB88-vdW and RPBE are single points on those structures. optB88-vdW is close kin to rev-vdW-DF2, so their agreement shows little, and RPBE has no dispersion, so it binds large fragments too weakly. A star marks what is adsorbed. Each fragment is alone in its cell on a clean face, where a film that grows is crowded and rough. Energies are electronic, with no zero-point energy unless they say so. The slab is Co64, with its lowest 32 atoms held, in a cell of 0.85 nm² by 22.5 Å, with a dipole correction. Its k-mesh is 2×2 shifted for structures and 3×3 shifted for energies, which are extrapolated from a Gaussian smearing of 0.2 eV. Each energy had a search for lower electronic states. rev-vdW-DF2's also tested for a magnet, and the other methods have spin only where it found one. Wavenumbers are with the slab held still, so by the reduced mass the stretch of a bond to one of its atoms is too low, by up to about half where that atom is much the lighter. Reactants and products are each at their lowest found, and apart, from runs that aren't among those timed here. Atoms count as bonded within 1.22 times the sum of their covalent radii plus 0.1 Å, and hollows of different stacking aren't told apart.", "search": "The learned potential PET-MAD began 18 scans and 40 guesses with the bonds half made, and refined the lowest, which it also tried at 24 other places. Another learned potential climbed from 32 copies of the lowest tops. DFT tried 1 of the lowest paths, and a lower one may exist. Moves between sites and conformers are taken to be faster than the step. One calculator jumped between all these structures, which is the likely cause of any warning on its trajectory's energy.", "known_errors": ["Against 15 barriers of small molecules on Ru, Rh, Ir and NiAl, derived from measurements (three are those of functionals that match molecular beams, one of them RPBE), the mean absolute error was 0.41 eV (46% of the mean size) in rev-vdW-DF2, 0.50 (55%) in r²SCAN+rVV10, 0.35 (39%) in optB88-vdW and 0.16 (18%) in RPBE. On average rev-vdW-DF2 put the 7 from the gas 0.56 eV (77%) too low, the 5 splittings on the surface 0.29 eV (31%) too low and the 3 recombinations 0.28 eV (22%) too high. In rev-vdW-DF2, 29 differences between them of over 0.2 eV (0.87 on average) were 58% off, and 86% had the right sign. So rev-vdW-DF2 missed our pass mark (0.2 eV and 25%, with differences under 50% off and 85% right in sign). RPBE met it. Trends between faces are barely tested. No measured case had a halogen, a precursor or a large ligand, or was on Mo or a silicide.", "A random 162 steps were searched again on PET-MAD alone, about three times as hard and from another seed. In rev-vdW-DF2 its top was over 0.1 eV lower (about 14% of a typical barrier) in 24, and that much higher in 11. Only 10 of the lower ones were converged saddles that lead to the products, and those were at most 0.5 eV lower.", "As a test of the program alone, VASP made r²SCAN+rVV10 single points on the same structures for 1099 steps of smaller fragments without spin. Its barriers differed from our DFT code's by a mean 0.004 eV (0.6% of their mean size), and by at most 0.03."], "outcome": "The top is a saddle that was converged on DFT's forces, with a negative curvature along its mode. DFT relaxations from its two sides gave the structures before and after it. Those could stop at 0.05 eV/Å, so either may be a shelf and no true minimum.", "top_above_the_reactants_eV": {"rev-vdW-DF2": 0.79, "r²SCAN+rVV10": 0.89, "optB88-vdW": 0.85, "RPBE": 0.91, "range": "0.12 eV, 14% of their mean size (0.10 eV without RPBE)"}, "reaction_energy_eV": {"rev-vdW-DF2": 0.07, "r²SCAN+rVV10": 0.45, "optB88-vdW": 0.11, "RPBE": 0.23, "range": "0.38 eV, 177% of their mean size (0.38 eV without RPBE)", "signs": "agree"}, "rates": {"about": "By transition-state theory, at kT/h over the highest in free energy of the top and the two sides, with no tunnelling, diffusion or count of equivalent paths. Where two fragments meet, a constant is per site, and is to be multiplied by both coverages. The adsorbate's atoms vibrate harmonically on a rigid slab, with imaginary modes and those under 50 cm⁻¹ raised to that, which understates the entropy of what is loosely bound.", "°C": [200, 300, 400], "forward": {"rev-vdW-DF2_zero_point_change_to_the_top_eV": -0.09, "rev-vdW-DF2_prefactor_over_the_top_at_300_°C_per_s": "5.5e+12", "log10_rate_constant_per_s": {"rev-vdW-DF2": [5.3, 6.6, 7.6], "r²SCAN+rVV10": [4.2, 5.7, 6.8], "optB88-vdW": [4.6, 6.1, 7.2], "RPBE": [4.0, 5.6, 6.7], "range": [1.3, 1.0, 0.9], "range_without_RPBE": [1.1, 0.9, 0.8]}}, "backward": {"rev-vdW-DF2_zero_point_change_to_the_top_eV": 0.02, "rev-vdW-DF2_prefactor_over_the_top_at_300_°C_per_s": "7.4e+12", "log10_rate_constant_per_s": {"rev-vdW-DF2": [5.0, 6.4, 7.4], "r²SCAN+rVV10": [7.9, 8.8, 9.4], "optB88-vdW": [4.7, 6.2, 7.2], "RPBE": [5.4, 6.8, 7.7], "range": [3.2, 2.6, 2.2], "range_without_RPBE": [3.2, 2.6, 2.2]}}}, "in_rev-vdW-DF2": {"apart": {"CH2CH*": "C to 3 Co; H to 1 Co; C to 1 Co", "CH2*": "C to 3 Co; H to 1 Co", "CH*": "C to 3 Co"}, "along_the_path": {"before": {"eV_against_the_top_on_the_structures_mesh": -0.72, "parting_C1–C3_Å": 1.44, "bonded": "C to 3 Co; C to 1 Co"}, "top": {"eV_against_the_top_on_the_structures_mesh": 0.0, "parting_C1–C3_Å": 1.92, "bonded": "C to 3 Co (×2)"}, "after": {"eV_against_the_top_on_the_structures_mesh": -0.61, "parting_C1–C3_Å": 2.71, "bonded": "C to 3 Co (×2); H to 1 Co"}}, "at_the_top": {"bonds_to_the_slab_Å": {"C1–Co(s)": [1.86, 1.9, 2.04], "C3–Co(s)": [1.94, 2.07, 2.21]}, "own_bonds_Å": {"C1–H2": 1.1, "C1–C3": 1.92, "C3–H4": 1.1, "C3–H5": 1.14}, "bader_charge_e": -0.78, "bader_charges_e": {"C1": -0.51, "H2": 0.08, "C3": -0.44, "H4": 0.07, "H5": 0.02}, "work_function_eV": {"clean": 5.21, "with_it": 4.71}, "d_band_centre_of_the_bonded_atoms_when_clean_eV": -1.39, "moment_of_the_cell_μB": {"clean": 106.89, "with_it": 104.78}, "largest_move_of_a_slab_atom_Å": 0.09, "wavenumbers_cm-1": "505i 193 257 385 469 524 574 609 723 795 889 1359 2564 2981 2989", "structure_Å": "C1 0.00 0.00 1.29; H2 0.19 -0.25 2.34; C3 -0.93 1.66 1.48; H4 -0.54 2.22 2.34; H5 -1.90 1.20 1.85; Co(s) -1.10 -0.93 0.05; Co(s) 0.22 1.29 -0.03; Co(s) 1.39 -0.88 0.08; Co(s) -2.35 1.25 0.03; Co(s) -1.08 3.37 0.08"}}, "run_times": ["a search for a fragment's poses with the learned potential PET-MAD (69 atoms): 123 s on 16 vCPUs (Intel Xeon).", "a search for a step's saddles with the learned potential PET-MAD (69 atoms): 881 s on 16 vCPUs (Intel Xeon).", "rev-vdW-DF2 search for a saddle and its ends in our DFT code, with the learned potential PET-MAD choosing the steps (69 atoms): 458 s on 16 vCPUs (AMD EPYC).", "rev-vdW-DF2 relaxation of a slab in our DFT code (64 atoms): 82 s on 16 vCPUs (Intel Xeon).", "rev-vdW-DF2 single point on a slab in our DFT code, with a search for lower electronic states, 3 runs (64 to 69 atoms): 138 to 294 s each on 16 vCPUs (AMD EPYC, Intel Xeon).", "r²SCAN+rVV10 single point on a slab in our DFT code, with a search for lower electronic states, 2 runs (64 to 69 atoms): 241 to 306 s each on 16 vCPUs (AMD EPYC).", "optB88-vdW single point on a slab in our DFT code, with a search for lower electronic states, 2 runs (64 to 69 atoms): 188 to 277 s each on 16 vCPUs (AMD EPYC, Intel Xeon).", "RPBE single point on a slab in our DFT code, with a search for lower electronic states, 2 runs (64 to 69 atoms): 124 to 154 s each on 16 vCPUs (AMD EPYC).", "searches for saddles and their ends with a learned potential, and not DFT (69 atoms): 20 s on one shared H100.", "rev-vdW-DF2 force constants of an adsorbate by finite differences in our DFT code (69 atoms): 1,245 s on 16 vCPUs (Intel Xeon)."]}